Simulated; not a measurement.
{"formula": "Ag2ZnSnS4", "space_group": "I-4", "property": "infrared spectrum", "method": {"name": "r²SCAN, from the harmonic vibrations at Γ and the Born charges", "program": "dft", "known_error": "In our tests of r²SCAN on 200 measured infrared and Raman lines of 41 crystals, half of the frequencies were within 1.6% and nine in ten within 7%, soft ones worst, but no intensity was compared with a measurement."}, "notes": ["By symmetry, the optical modes are 3A, seen in Raman spectra alone; and 6B + 6E, seen in both Raman and infrared spectra.", "Only a few kinds of bond are examined in naming a mode's motion, so it may also stretch others.", "The lines are at their harmonic, transverse frequencies. Stability away from Γ wasn't calculated. Intensities are areas, averaged over directions and for a mole of the formula as it's written. A relative one has the largest as 100, and is null where symmetry forbids the line. Brackets give the direction of the field that is absorbed. Only the main shares of the kinetic energy are given.", "The values leave out spin–orbit coupling.", "The remaining notes are on the crystal's structure and ground state.", "r²SCAN puts Cu's and Ag's filled d levels too high, so such a compound's gap is typically 0.6 to 1.1 eV too narrow, and can close."], "values": {"infrared_active_lines": 12, "strongest_line_cm-1": 272, "its_intensity_km_per_mol": 607, "total_intensity_km_per_mol": 1943, "highest_polar_longitudinal_frequency_cm-1": 362, "lines": [{"frequency_cm-1": 32, "symmetry": "E (⊥ c)", "relative_intensity": 0, "raman_active": true, "kinetic_energy": "Ag 81%"}, {"frequency_cm-1": 53, "symmetry": "B (∥ c)", "relative_intensity": 0, "raman_active": true, "kinetic_energy": "Ag 77%, Zn 16%"}, {"frequency_cm-1": 57, "symmetry": "B (∥ c)", "relative_intensity": 0, "raman_active": true, "kinetic_energy": "Ag 62%, Sn 25%"}, {"frequency_cm-1": 83, "symmetry": "E (⊥ c)", "relative_intensity": 0, "raman_active": true, "kinetic_energy": "Ag 37%, Sn 30%, Zn 22%"}, {"frequency_cm-1": 133, "symmetry": "E (⊥ c)", "relative_intensity": 5, "raman_active": true, "kinetic_energy": "Zn 38%, Ag 28%, Sn 21%"}, {"frequency_cm-1": 154, "symmetry": "B (∥ c)", "relative_intensity": 4, "raman_active": true, "kinetic_energy": "Zn 52%, Sn 25%"}, {"frequency_cm-1": 195, "symmetry": "B (∥ c)", "relative_intensity": 45, "raman_active": true, "kinetic_energy": "S 82%"}, {"frequency_cm-1": 212, "symmetry": "E (⊥ c)", "relative_intensity": 39, "raman_active": true, "kinetic_energy": "S 84%"}, {"frequency_cm-1": 235, "symmetry": "A", "relative_intensity": null, "raman_active": true, "kinetic_energy": "S 100%"}, {"frequency_cm-1": 270, "symmetry": "A", "relative_intensity": null, "raman_active": true, "kinetic_energy": "S 100%"}, {"frequency_cm-1": 272, "symmetry": "E (⊥ c)", "relative_intensity": 100, "raman_active": true, "kinetic_energy": "S 71%, Zn 22%", "motion": "stretches Zn–S"}, {"frequency_cm-1": 293, "symmetry": "B (∥ c)", "relative_intensity": 7, "raman_active": true, "kinetic_energy": "S 87%", "motion": "stretches Zn–S"}, {"frequency_cm-1": 334, "symmetry": "A", "relative_intensity": null, "raman_active": true, "kinetic_energy": "S 100%", "motion": "stretches Sn–S"}, {"frequency_cm-1": 339, "symmetry": "B (∥ c)", "relative_intensity": 54, "raman_active": true, "kinetic_energy": "S 83%, Sn 17%", "motion": "stretches Sn–S"}, {"frequency_cm-1": 340, "symmetry": "E (⊥ c)", "relative_intensity": 66, "raman_active": true, "kinetic_energy": "S 83%, Sn 16%", "motion": "stretches Sn–S"}]}, "structure": {"cell": {"a": 5.818, "c": 10.861}, "sites": [["Ag", "2a", 0, 0, 0], ["Ag", "2c", 0, 0.5, 0.25], ["Zn", "2b", 0, 0, 0.5], ["Sn", "2d", 0, 0.5, 0.75], ["S", "8g", 0.2238, 0.2448, 0.6213]], "relaxed_in": "r²SCAN", "starting_structure": "a calculated one from the Alexandria database"}, "ground_state": {"method": "r²SCAN", "program": "dft", "energy_above_hull_meV_per_atom": 0, "magnetic_order": "none"}, "notes_on_the_results": {"notes": ["The Born charges, as means over directions and each element's atoms, are 1.10 for Ag, 2.13 for Zn, 3.20 for Sn and −1.88 for S. A line's dipole needn't follow from the mean Born charges, since their principal values run from −2.67 to −1.31 for S."]}, "run_times": {"this_property": ["r²SCAN DFPT Γ-point phonons, permittivity and Born charges with their ground state (8 atoms, 128 k-points, 432-point k-mesh for the density and further k-points of its own for the field's response): 92 s on 16 vCPUs (AMD EPYC)."]}}